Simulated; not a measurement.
{"formula": "RaThN2", "space_group": "P6_3/mmc", "property": "refractive index and optical absorption", "method": {"name": "r²SCAN by independent particles, moved to HSE06's gap, without excitons, local fields, phonons or spin–orbit coupling", "program": "dft", "known_error": "In our tests on 54 crystals with direct gaps over 1.2 eV, it missed the refractive index measured below the gap by 3% on average, while Abbe numbers were about a quarter too high, and absorption near the edge was often only half the measured."}, "notes": ["The onsets share the error of HSE06's gap. In our tests on 150 semiconductors to which it gave 1 to 4 eV, HSE06 missed the measured gap by 0.3 eV on average, and was up to about 1 eV too narrow in ionic ones.", "The remaining notes are on the crystal's structure and ground state.", "Nearly all the compounds of Ra from which the hull is built are copies of like elements' compounds, so a missing competing phase is likelier than usual."], "caution": "Some of these results are doubtful; see the notes after them.", "structure": {"cell": {"a": 3.79, "c": 13.152}, "sites": [["Ra", "2c", "1/3", "2/3", 0.25], ["Th", "2a", 0, 0, 0], ["N", "4f", "1/3", "2/3", 0.5948]], "relaxed_in": "r²SCAN", "starting_structure": "a calculated one, made by putting other elements into a structure from the Materials Project or the Crystallography Open Database, with its cell estimated from like compounds, by learned potentials and a fit to DFT's volumes"}, "values": {"refractive_index_at_long_wavelengths": 2.73, "electronic_permittivity": 7.43, "refractive_index_at_589_nm": 3.07, "refractive_index_at_589_nm_by_polarisation": {"across c": 2.98, "along c": 3.24}, "birefringence_at_long_wavelengths": 0.027, "birefringence_at_589_nm": 0.263, "abbe_number": null, "onset_of_direct_absorption_at_1_per_μm_eV": 1.56, "onset_above_band_gap_eV": 0.34, "onset_of_direct_absorption_at_10_per_μm_eV": 2.37, "direct_absorption_at_589_nm_per_μm": 3.6, "efficiency_of_an_ideal_solar_cell_0.5_μm_thick_by_direct_absorption_percent": 23.2}, "ground_state": {"method": "r²SCAN", "program": "dft", "energy_above_hull_meV_per_atom": 0, "magnetic_order": "none"}, "notes_on_the_results": {"notes": ["Every transition is moved up by 0.53 eV, which makes the least direct gap 1.40 eV, as in HSE06. The band gap in HSE06 is 1.23 eV, and without phonons nothing is absorbed between the two.", "The transition across r²SCAN's least direct gap, at M, is weak: its Kane energy 2|p|²/m is 0.07 eV, as a mean over polarisations (0.00 across c and 0.20 along c). The first transition at that point whose mean Kane energy is 1 eV or more lies 0.88 eV higher.", "Some polarisation reaches 1 per μm at 1.47 eV, and at 1.58 eV all of them do, a spread of 0.12 eV. By axis, it is first reached at 1.58 eV across c and 1.47 eV along c.", "Up to 8 eV, the mean ε₂, smoothed by 0.1 eV, has peaks of 5.0 at 3.2 eV and 8.2 at 4.3 eV.", "Light of 589 nm lies above the direct gap, so the index there is the real part of a complex one, which we haven't tested and which can change fast with the wavelength. The mean index rises by 0.1412 from 656 to 486 nm, for an Abbe number of 14.6, which doesn't count, since the crystal absorbs at or near those wavelengths.", "Sunlight (AM1.5G) offers 38.6 mA/cm² above the band gap of 1.23 eV, of which a film 500 nm thick on a mirror, with no reflection at its front, absorbs 27.3 by direct transitions. With only the radiative loss of a perfect absorber with that gap, a film's efficiency would be 23.2%.", "Spin–orbit coupling, which is left out, narrows the least direct gap by 0.27 eV, and may move the onsets by as much. The absorption at 589 nm could then be much stronger.", "The remaining notes are on the crystal's structure and ground state.", "At its size, the gap in r²SCAN is typically 20 to 40% too narrow, by our tests, and can be under half the real one."]}, "run_times": {"this_property": ["HSE06 single point with band energies (8 atoms, 98 k-points, bands at 4 k-points): 12 s on 16 vCPUs (AMD EPYC).", "r²SCAN single point with independent-particle optics, 2 runs (8 atoms, 243 k-points): 23 s (1 k-point for the optics, 46 empty bands) and 10 min (66 empty bands, k·p interpolation between the k-points) on 4 vCPUs (Intel Xeon).", "Together these used 46 vCPU-minutes."]}}